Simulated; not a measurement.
{"formula": "Ca2HfZrN4", "space_group": "P2/m", "property": "shifts of the vibrations at Γ with pressure", "method": {"name": "harmonic modes at Γ, from force constants by perturbation theory in r²SCAN, in cells with 2% less and more volume, with the shape and atoms relaxed", "program": "The DFT code, with our own scripts for the modes and their slopes", "known_error": "In our tests on 14 insulators without moments, half of 62 measured slopes, all under 10 cm⁻¹ per GPa, were met within 0.4, and nine in ten within 1.1."}, "notes": ["A Grüneisen parameter is −d ln ν/d ln V, and a slope is that times the frequency over the bulk modulus, both at zero pressure and 0 K.", "In our tests, two codes' Grüneisen parameters differed by up to 0.15 for lines above 170 cm⁻¹, and mostly by up to 0.4 for those from 90 to 150, and none under 90 was compared. For a line near 90 cm⁻¹ that pressure softens fast, they were −5.9 and −4.4.", "Polar modes are taken at their transverse frequencies.", "The cell's angles change too, so the axes' changes needn't add up to the volume's.", "The values leave out spin–orbit coupling."], "values": {"highest_mode_slope_cm-1_per_GPa": 3.6, "highest_mode_gruneisen_parameter": 1.01, "least_gruneisen_parameter_of_modes_from_50_cm-1": 0.86, "modes": [{"frequency_cm-1": 94, "symmetry": "Au", "allowed_in": "infrared", "gruneisen_parameter": 6.9, "slope_cm-1_per_GPa": 3.7, "kinetic_energy_and_motion": "Hf 48%, Zr 36%"}, {"frequency_cm-1": 121, "symmetry": "Bu", "allowed_in": "infrared", "gruneisen_parameter": 2.9, "slope_cm-1_per_GPa": 1.9, "kinetic_energy_and_motion": "Zr 46%, Hf 42%"}, {"frequency_cm-1": 128, "symmetry": "Bu", "allowed_in": "infrared", "gruneisen_parameter": 4.8, "slope_cm-1_per_GPa": 3.5, "kinetic_energy_and_motion": "Ca 41%, N 24%, Hf 23%"}, {"frequency_cm-1": 133, "symmetry": "Au", "allowed_in": "infrared", "gruneisen_parameter": 5.0, "slope_cm-1_per_GPa": 3.8, "kinetic_energy_and_motion": "Ca 37%, Zr 36%, N 22%"}, {"frequency_cm-1": 211, "symmetry": "Au", "allowed_in": "infrared", "gruneisen_parameter": 1.45, "slope_cm-1_per_GPa": 1.7, "kinetic_energy_and_motion": "Ca 94%"}, {"frequency_cm-1": 216, "symmetry": "Bu", "allowed_in": "infrared", "gruneisen_parameter": 1.92, "slope_cm-1_per_GPa": 2.3, "kinetic_energy_and_motion": "Ca 54%, Zr 30%, Hf 15%"}, {"frequency_cm-1": 246, "symmetry": "Bu", "allowed_in": "infrared", "gruneisen_parameter": 3.09, "slope_cm-1_per_GPa": 4.3, "kinetic_energy_and_motion": "N 61%, Ca 39%"}, {"frequency_cm-1": 246, "symmetry": "Au", "allowed_in": "infrared", "gruneisen_parameter": 3.06, "slope_cm-1_per_GPa": 4.2, "kinetic_energy_and_motion": "N 61%, Ca 38%"}, {"frequency_cm-1": 275, "symmetry": "Bu", "allowed_in": "infrared", "gruneisen_parameter": 2.33, "slope_cm-1_per_GPa": 3.6, "kinetic_energy_and_motion": "Ca 63%, Zr 20%"}, {"frequency_cm-1": 291, "symmetry": "Bu", "allowed_in": "infrared", "gruneisen_parameter": 3.08, "slope_cm-1_per_GPa": 5.0, "kinetic_energy_and_motion": "Ca 51%, N 48%"}, {"frequency_cm-1": 350, "symmetry": "Bu", "allowed_in": "infrared", "gruneisen_parameter": 1.15, "slope_cm-1_per_GPa": 2.3, "kinetic_energy_and_motion": "Ca 70%, Zr 15%"}, {"frequency_cm-1": 362, "symmetry": "Au", "allowed_in": "infrared", "gruneisen_parameter": 1.38, "slope_cm-1_per_GPa": 2.8, "kinetic_energy_and_motion": "N 95%"}, {"frequency_cm-1": 368, "symmetry": "Bu", "allowed_in": "infrared", "gruneisen_parameter": 1.49, "slope_cm-1_per_GPa": 3.1, "kinetic_energy_and_motion": "N 93%"}, {"frequency_cm-1": 391, "symmetry": "Bu", "allowed_in": "infrared", "gruneisen_parameter": 0.86, "slope_cm-1_per_GPa": 1.9, "kinetic_energy_and_motion": "N 34%, Ca 29%, Zr 27%"}, {"frequency_cm-1": 429, "symmetry": "Bg", "allowed_in": "Raman", "gruneisen_parameter": 1.62, "slope_cm-1_per_GPa": 3.9, "kinetic_energy_and_motion": "N 100%; stretches Hf–N and Zr–N"}, {"frequency_cm-1": 439, "symmetry": "Ag", "allowed_in": "Raman", "gruneisen_parameter": 1.61, "slope_cm-1_per_GPa": 4.0, "kinetic_energy_and_motion": "N 100%"}, {"frequency_cm-1": 448, "symmetry": "Ag", "allowed_in": "Raman", "gruneisen_parameter": 1.49, "slope_cm-1_per_GPa": 3.8, "kinetic_energy_and_motion": "N 100%; stretches Zr–N and Hf–N"}, {"frequency_cm-1": 448, "symmetry": "Bg", "allowed_in": "Raman", "gruneisen_parameter": 1.49, "slope_cm-1_per_GPa": 3.7, "kinetic_energy_and_motion": "N 100%"}, {"frequency_cm-1": 516, "symmetry": "Bu", "allowed_in": "infrared", "gruneisen_parameter": 0.94, "slope_cm-1_per_GPa": 2.7, "kinetic_energy_and_motion": "N 98%"}, {"frequency_cm-1": 624, "symmetry": "Ag", "allowed_in": "Raman", "gruneisen_parameter": 1.05, "slope_cm-1_per_GPa": 3.7, "kinetic_energy_and_motion": "N 100%"}, {"frequency_cm-1": 631, "symmetry": "Ag", "allowed_in": "Raman", "gruneisen_parameter": 1.01, "slope_cm-1_per_GPa": 3.6, "kinetic_energy_and_motion": "N 100%"}], "bulk_modulus_GPa": 178, "percent_change_of_axes_for_1_percent_of_volume": {"a": 0.32, "b": 0.32, "c": 0.36}}, "structure": {"cell": {"a": 5.706, "b": 3.294, "c": 5.904, "beta": 108.8}, "sites": [["Ca", "1a", 0, 0, 0], ["Ca", "1e", 0.5, 0.5, 0], ["Hf", "1f", 0, 0.5, 0.5], ["Zr", "1g", 0.5, 0, 0.5], ["N", "2m", 0.236, 0, 0.7137], ["N", "2n", 0.26, 0.5, 0.2859]], "relaxed_in": "r²SCAN", "starting_structure": "a calculated one from the Alexandria database"}, "ground_state": {"method": "r²SCAN", "program": "dft", "energy_above_hull_meV_per_atom": 1, "magnetic_order": "none"}, "notes_on_the_results": {"notes": ["A separate calculation of its harmonic spectrum, by frozen waves, found no imaginary mode at its own wavevectors.", "The remaining notes are on the crystal's structure and ground state.", "At its size, the gap in r²SCAN is typically 20 to 40% too narrow, by our tests, and can be under half the real one."]}, "run_times": {"this_property": ["r²SCAN relaxation in a fixed cell, 7 runs (8 atoms, 384 k-points): from 9 s (1 step) to 16 s (3 steps) on 16 vCPUs (AMD EPYC), summing to 88 s.", "r²SCAN DFPT Γ-point phonons with their ground state, 3 runs (8 atoms, 240 k-points): 26 to 40 s each on 16 vCPUs (Intel Xeon), summing to 97 s.", "Together these used 49 vCPU-minutes."]}}